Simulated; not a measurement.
{"formula": "LiCa2InGe2", "space_group": "Pnma", "property": "surface energy and band edges", "of": {"face": "(1 0 1)", "termination": "Li, with LiGe at 0.93 Å beneath it as cut"}, "method": {"name": "r²SCAN on a slab, with HSE06 for the band edges that are marked so", "program": "dft", "known_error": "In our tests on ten faces, ionisation energies were on average 0.4 eV off in HSE06 and 0.8 in r²SCAN, and up to 1.1 and 1.7 too low (MgO), and seven faces' affinities 0.3 and 0.4 eV off on average, and up to 0.9 and 1.2; the surface energy is untested."}, "notes": ["The band edges given are the crystal's own.", "The surface stress is rough: in our test on one face of a metal, it went from 0.8 to 1.9 N/m with the mesh and the thickness.", "The cut isn't flat, but goes round some atoms.", "The slab is bare and stoichiometric. A learned potential (PET-OMat) chose its cut and starting positions, from which r²SCAN relaxed it, with its middle held. A reconstruction may have been missed."], "caution": "Some of these results are doubtful; see the notes after them.", "structure": {"cell": {"a": 7.234, "b": 4.423, "c": 16.834}, "sites": [["Li", "4c", 0.0132, 0.25, 0.0671], ["Ca", "4c", 0.0094, 0.25, 0.7797], ["Ca", "4c", 0.1571, 0.25, 0.5625], ["In", "4c", 0.1587, 0.25, 0.3464], ["Ge", "4c", 0.2289, 0.25, 0.9363], ["Ge", "4c", 0.2765, 0.25, 0.1861]], "relaxed_in": "r²SCAN", "starting_structure": "a measured one from the Crystallography Open Database", "slab": {"atoms": 72, "thickness_A": 19.9, "surface_cell": {"a": 4.42, "b": 18.32, "gamma": 90.0}}}, "values": {"surface_energy_J_per_m2": 0.95, "ionisation_energy_eV": 2.82, "electron_affinity_eV": 2.62, "ionisation_energy_hse06_eV": 2.88, "electron_affinity_hse06_eV": 2.57, "work_function_eV": 3.11, "gap_at_face_eV": 0.0, "tensile_surface_stress_averaged_over_directions_N_per_m": 0.4, "outer_atoms_move_out_from_slab_middle_A": {"Li": -0.21}}, "ground_state": {"method": "r²SCAN", "program": "dft", "energy_above_hull_meV_per_atom": 0, "magnetic_order": "none"}, "notes_on_the_results": {"notes": ["The face has states of its own at the Fermi level. Moments or a larger reconstruction could open a gap and lower the energy.", "In the slab's middle the Fermi level lies 0.3 eV under the crystal's gap. In a thick crystal, charge would pass between the face and the inside and bend the bands, so the ionisation energy and the affinity may be too low by about as much.", "HSE06 was run on a mesh that is coarse for a slab with no gap, so its band edges are less sure.", "The cut breaks 9.9 Li–Ge (2.82 Å), 7.4 Ca–Ge (3.08 Å) and 2.5 In–Ge (2.83 Å) bonds per nm², besides 9.9 Li–Ca (3.38 to 3.40 Å), 4.9 Ca–Ca (3.68 to 3.75 Å), 4.9 Ca–In (3.45 Å), 4.9 Li–In (2.95 Å) and 4.9 Li–Li (3.17 Å) contacts, for the two new faces together.", "Another cut of this face gives 0.99 J/m².", "The remaining notes are on the crystal's structure and ground state.", "In r²SCAN, a gap as narrow as this crystal's is often half the real one, or less."]}, "run_times": {"this_property": ["The learned potential PET-OMat, first guess at the structure, which DFT may not use (24 atoms): 7 s on 4 vCPUs (Intel Xeon).", "The learned potential PET-OMat, screening and relaxations of candidate slabs, 3 runs (at most 128 atoms): from 61 s (1 face) to 6.5 min (15 faces) on 16 vCPUs, summing to 9.1 min.", "r²SCAN relaxation in a fixed cell, 15 runs (cell with vacuum): from 16 s (24 atoms, 45 k-points, 2 steps) to 2.8 min (72 atoms, 27 k-points, 4 steps) on 16 vCPUs, summing to 16 min.", "r²SCAN single point, 17 runs: from 17 s (48 atoms, 10 k-points, cell with vacuum) to 2.1 min (72 atoms, 52 k-points, cell with vacuum) on 16 vCPUs, summing to 17 min.", "r²SCAN single point (24 atoms, 15 k-points, cell with vacuum): 14 s on 4 vCPUs (AMD EPYC).", "r²SCAN single point with band energies (48 atoms, 104 k-points, bands at 26 k-points, cell with vacuum): 93 s on 16 vCPUs (AMD EPYC).", "r²SCAN single point with band energies, 2 runs (24 atoms, bands at 1 k-point): 18 s (30 k-points) and 29 s (32 k-points) on 4 vCPUs.", "HSE06 single point with band energies (24 atoms, 30 k-points, bands at 3 k-points): 72 s on 32 vCPUs (Intel Xeon).", "HSE06 single point with band energies, 2 runs (24 atoms, 30 k-points, bands at 4 k-points): 51 to 57 s each on 32 vCPUs (AMD EPYC).", "HSE06 single point, 5 runs (cell with vacuum): from 44 s (24 atoms, 15 k-points) to 6.3 min (48 atoms, 10 k-points) on 16 vCPUs, summing to 18 min.", "Together these used 18 vCPU-hours.", "These runs were for 5 cuts of its faces together."]}}